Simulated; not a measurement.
{"formula": "C12H16Cd5Cl2N28O2", "space_group": "P-1", "property": "band gap", "method": {"name": "HSE06, without phonons or spin–orbit coupling, but for the values that name the coupling", "program": "dft", "known_error": "In our tests on crystals other than halides to which it gave 4 to 6 eV, HSE06 missed 14 measured band gaps by 0.4 eV on average, nearly always too narrow, and 28 edges of absorption by as much, either way."}, "notes": ["HSE06's band edges were sought on its k-mesh, at points where the ground state's bands lie at or near their edges, and where its own levels pointed to a narrower gap. So a place that symmetry doesn't fix is usually taken from those bands, and is only rough.", "Coordinates of k are in the reciprocal axes of the conventional cell.", "The remaining notes are on the crystal's structure and ground state.", "r²SCAN makes azides too stable beside N₂. So an azide can seem stable though the real one would release energy by giving off N₂."], "structure": {"cell": {"a": 7.902, "b": 8.332, "c": 13.236, "alpha": 93.73, "beta": 107.55, "gamma": 108.66}, "sites": [["Cd", "1a", 0, 0, 0], ["Cd", "2i", 0.0419, 0.4908, 0.6414], ["Cd", "2i", 0.5019, 0.3061, 0.1025], ["C", "2i", 0.0533, 0.1813, 0.7796], ["C", "2i", 0.1097, 0.9475, 0.3079], ["C", "2i", 0.275, 0.4693, 0.2423], ["C", "2i", 0.2895, 0.9046, 0.3347], ["C", "2i", 0.4238, 0.7013, 0.4092], ["C", "2i", 0.4441, 0.6181, 0.3099], ["O", "2i", 0.265, 0.7578, 0.3864], ["N", "2i", 0.01, 0.7132, 0.8315], ["N", "2i", 0.0975, 0.4264, 0.2442], ["N", "2i", 0.0982, 0.248, 0.122], ["N", "2i", 0.1182, 0.1633, 0.8822], ["N", "2i", 0.1583, 0.3344, 0.7669], ["N", "2i", 0.2663, 0.3072, 0.932], ["N", "2i", 0.2776, 0.3584, 0.1661], ["N", "2i", 0.2898, 0.4093, 0.8633], ["N", "2i", 0.2999, 0.9924, 0.7151], ["N", "2i", 0.3131, 0.005, 0.0751], ["N", "2i", 0.3106, 0.8596, 0.7233], ["N", "2i", 0.3225, 0.7196, 0.7308], ["N", "2i", 0.3475, 0.882, 0.0516], ["N", "2i", 0.3777, 0.7586, 0.0317], ["H", "2i", 0.0699, 0.9575, 0.3797], ["H", "2i", 0.1386, 0.0729, 0.2831], ["H", "2i", 0.3211, 0.8799, 0.2614], ["H", "2i", 0.4107, 1.0137, 0.3892], ["H", "2i", 0.4012, 0.6103, 0.4638], ["H", "2i", 0.4346, 0.424, 0.6624], ["H", "2i", 0.4829, 0.7133, 0.2599], ["H", "2i", 0.4448, 0.189, 0.549], ["Cl", "2i", 0.1018, 0.3329, 0.492]], "relaxed_in": "r²SCAN+rVV10", "starting_structure": "a measured one from the Crystallography Open Database"}, "values": {"band_gap_eV": 4.57, "gap_type": "indirect, but nearly direct", "valence_top_at": "near k = (0.2, 0.27, −0.46)", "conduction_bottom_at": "zone-boundary point k = (0.5, 0, 0)", "least_direct_gap_eV": 4.59, "least_direct_gap_at": "zone-boundary point k = (0.5, 0, 0)", "band_gap_with_spin_orbit_eV": 4.57}, "ground_state": {"method": "r²SCAN+rVV10", "program": "dft", "energy_above_hull_meV_per_atom": 289, "band_gap_eV": 3.61, "magnetic_order": "none"}, "notes_on_the_results": {"notes": ["Spin–orbit coupling doesn't change the gap in r²SCAN on this structure, and so is taken not to change HSE06's."]}, "run_times": {"this_property": ["HSE06 single point with band energies (65 atoms, 12 k-points, bands at 7 k-points): 44 s on 32 vCPUs (AMD EPYC).", "r²SCAN single point, 2 runs (65 atoms): 15 s (18 k-points) and 30 s (60 k-points) on 16 vCPUs (AMD EPYC).", "r²SCAN single point with band energies, 3 runs (65 atoms, 18 k-points): from 42 s (bands at 66 k-points) to 57 s (bands at 83 k-points) on 16 vCPUs (AMD EPYC), summing to 2.4 min.", "r²SCAN+SOC single point with band energies (65 atoms, 18 k-points, with a search for the band edges over many further k-points): 52 s on 16 vCPUs (AMD EPYC).", "Together these used 88 vCPU-minutes.", "Of these, the runs added for a study of the band edges with spin–orbit coupling (methods run: r²SCAN, r²SCAN+SOC) used 64 vCPU-minutes.", "A calculation may also rest on runs that weren't added for it."]}}